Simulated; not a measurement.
{"formula": "CaAsP", "space_group": "Pm", "property": "lattice thermal conductivity", "of": {"temperature_K": 600}, "method": {"name": "the phonons' Boltzmann equation with three-phonon, four-phonon and isotope scattering but none by electrons, and wave-like tunnelling between branches, on forces from r²SCAN", "program": "The DFT code, phono3py 4.13 and FourPhonon 1.3, with our own scripts for the force constants", "known_error": "In our test of r²SCAN near 300 K on 44 crystals that are bonded in three dimensions, it lay typically 13% above single crystals' measured values and 50% above polycrystals', and one in ten was off by a factor of 2. None of those was a metal or a magnet, or held hydrogen."}, "notes": ["The crystal is taken as perfectly ordered, and any mixing of its elements on one kind of site, as in a solid solution, would usually lower the conductivity, and greatly if their masses differ widely.", "The conductivity is a mean over directions, for the perfect lattice as it is at 0 K, whether or not that survives to this temperature.", "The force constants were fitted to the forces in 244 randomly displaced supercells, without the long-range forces of Born charges, which need a gap.", "In r²SCAN the crystal has no gap, or one of under 0.1 eV. Heat that electrons carry, which is most of a good metal's, is left out, and so is their scattering of phonons. In our test, InAs, InSb and black phosphorus, whose calculated gaps are under 0.1 eV, came within 13% of their measured conductivities. Cu, TiC and θ-TaN came within 15% of the lattice's part in published calculations that have that scattering, but W was 4 times as high. Al was about 2 to 3.5 times as high as published even without it. TiN, HfN, TaC and NbC, which were checked for their high values, were 4 to 9 times as high as published lattice parts.", "The strongest bonds set the cubic forces' share, which says little of a loosely held atom.", "The carriers' medians are weighted by the heat that each mode carries, and that of the free path needn't be the product of the other two. These medians follow whichever modes still carry the heat, so more scattering can raise them.", "The carriers' speed along a direction is only its part that way, and the figures that name no direction are of the mean.", "Branches are counted from the lowest at each wavevector.", "The phonons' mesh has 1,995 wavevectors, and a listed mode's share of the heat is that of all its equivalent wavevectors together. The modes nearest Γ also stand for the longer waves that the mesh misses, so their shares, and those of the lowest frequencies, depend on the mesh.", "Tunnelling between branches is in the conductivity, and is left out of the shares of the heat and of the medians.", "An element's sites are numbered in the order in which the structure lists them.", "The heat capacity and the diffusivity too are the vibrations' alone.", "The supercells' electrons are smeared by 0.2 eV, which weakens any anomaly that comes from the Fermi surface.", "Wavevectors q are in the reciprocal axes of the conventional cell."], "caution": "The crystal's structure or ground state is in some doubt; see the notes after the results.", "structure": {"cell": {"a": 4.366, "b": 3.615, "c": 8.352, "beta": 97.71}, "sites": [["Ca", "1a", 0, 0, 0], ["Ca", "1b", 0.2313, 0.5, 0.4538], ["As", "1a", 0.4496, 0, 0.7461], ["As", "1b", 0.5493, 0.5, 0.137], ["P", "1a", 0.6885, 0, 0.3229], ["P", "1b", 0.7885, 0.5, 0.7093]], "relaxed_in": "r²SCAN", "starting_structure": "a calculated one from the Alexandria database"}, "values": {"conductivity_W_per_m_K": 2.1, "conductivity_by_axis_W_per_m_K": {"a": 1.4, "b": 3.6, "c": 1.3}, "principal_conductivities_W_per_m_K": [1.2, 1.5, 3.6], "isotopically_pure_conductivity_W_per_m_K": 2.1, "conductivity_in_100_nm_grains_W_per_m_K": 1.7, "conductivity_by_axis_within_one_100_nm_grain_W_per_m_K": {"a": 1.1, "b": 3.0, "c": 0.94}, "frequency_below_which_heat_is_carried_in_100_nm_grains_cm-1": {"50%": 75, "90%": 166}, "percent_of_heat_by_the_lowest_three_branches_in_100_nm_grains": 65, "lattice_thermal_diffusivity_mm2_per_s": 1.1, "isochoric_heat_capacity_MJ_per_m3_K": 1.87, "heat_carriers": {"median_free_path_nm": 11, "median_speed_km_per_s": 2.6, "median_lifetime_ps": 3.4, "percent_of_heat_capacity_that_carries_half_the_heat": 1.2}, "heat_carriers_along_the_best_direction": {"median_speed_km_per_s": 2.1, "median_lifetime_ps": 2.3, "percent_of_heat_capacity_that_carries_half_the_heat": 1.9}, "heat_carriers_along_the_worst_direction": {"median_speed_km_per_s": 2.1, "median_lifetime_ps": 7.0, "percent_of_heat_capacity_that_carries_half_the_heat": 0.22}, "frequency_below_which_heat_is_carried_cm-1": {"50%": 60, "90%": 148}, "percent_of_heat_by_frequency_cm-1": {"0 to 20": 7, "20 to 40": 27, "40 to 60": 16, "60 to 80": 14, "80 to 100": 11, "100 to 120": 10, "120 to 140": 5, "140 to 160": 2, "160 to 180": 3, "180 to 200": 2, "over 200": 4}, "percent_of_heat_by_branch": {"1": 22, "2": 21, "3": 30, "4": 6, "5": 6, "6": 4, "7 to 18": 11}, "modes_that_carry_the_most_heat": [{"branch": 3, "at": "q = (0, 1/19, 0)", "equivalent_wavevectors": 2, "frequency_cm-1": 30, "speed_km_per_s": 6.1, "lifetime_ps": 40, "percent_of_heat": 4.1}, {"branch": 3, "at": "q = (0, 0, 1/7)", "equivalent_wavevectors": 2, "frequency_cm-1": 27, "speed_km_per_s": 4.6, "lifetime_ps": 44, "percent_of_heat": 3.2}, {"branch": 3, "at": "q = (1/15, 0, 0)", "equivalent_wavevectors": 2, "frequency_cm-1": 25, "speed_km_per_s": 4.8, "lifetime_ps": 39, "percent_of_heat": 2.7}, {"branch": 3, "at": "q = (1/15, 1/19, 0)", "equivalent_wavevectors": 4, "frequency_cm-1": 40, "speed_km_per_s": 5.6, "lifetime_ps": 11, "percent_of_heat": 1.8}, {"branch": 3, "at": "q = (0, 1/19, 1/7)", "equivalent_wavevectors": 4, "frequency_cm-1": 41, "speed_km_per_s": 5.5, "lifetime_ps": 11, "percent_of_heat": 1.7}, {"branch": 1, "at": "q = (1/15, 0, −1/7)", "equivalent_wavevectors": 2, "frequency_cm-1": 18, "speed_km_per_s": 2.5, "lifetime_ps": 69, "percent_of_heat": 1.3}, {"branch": 1, "at": "q = (0, 1/19, 0)", "equivalent_wavevectors": 2, "frequency_cm-1": 16, "speed_km_per_s": 3.2, "lifetime_ps": 40, "percent_of_heat": 1.1}, {"branch": 2, "at": "q = (1/15, 1/19, 0)", "equivalent_wavevectors": 4, "frequency_cm-1": 24, "speed_km_per_s": 3.2, "lifetime_ps": 21, "percent_of_heat": 1.1}], "heat_capacity_weighted_anharmonic_linewidth_percent_of_frequency": 3.8, "cubic_forces_at_classical_thermal_displacements_percent_of_harmonic": 28, "four_phonon_percent_of_heat_carrying_phonons_scattering": 10, "tunnelling_percent_of_conductivity": 8}, "ground_state": {"method": "r²SCAN", "program": "dft", "energy_above_hull_meV_per_atom": 84, "magnetic_order": "none"}, "notes_on_the_results": {"notes": ["The direction of the lowest principal value lies 30° from the normal to a and b.", "The conductivity would be 12% higher without four-phonon scattering, and 2% lower in the relaxation-time approximation.", "Our own correction for the longest sound waves, which phono3py's mesh samples poorly, gives 11% of the conductivity.", "The grains' walls are taken to scatter every phonon. The conductivity in grains includes 0.16 W/(m K) of tunnelling, which was calculated again with the walls' scattering added to the modes' widths. The values by axis within one grain include tunnelling.", "Tunnelling isn't calculated again for the mean values without four-phonon scattering and with one isotope of each element, but is held at 0.16 W/(m K).", "By the fitted force constants, the lowest optical mode at Γ is 92 cm⁻¹, moving the atoms mostly along b, with 72% of its kinetic energy on As (44% on As1 and 28% on As2) and 21% on P (14% on P2); and the lowest mode of the waves that double the cell, at q = (0, 0, 1/2), is 45 cm⁻¹, moving the atoms mostly along a, with 59% of its kinetic energy on As (40% on As1 and 19% on As2), 24% on Ca (18% on Ca1) and 17% on P (15% on P2). A mode can be low because its atoms are heavy, so these shares needn't show which atom is held most loosely.", "A separate calculation of its harmonic spectrum, by frozen waves, found no imaginary mode at its own wavevectors.", "The remaining notes are on the crystal's structure and ground state.", "The ground state's bands, in r²SCAN, touch or overlap only slightly, and that functional can close a real gap."]}, "run_times": {"this_property": ["Drawing of randomly displaced supercells: 1 s on 4 vCPUs (Intel Xeon).", "r²SCAN single point, 242 runs: from 4 s (18 atoms, 45 k-points) to 44 s (30 atoms, 4×4×4 k-mesh) on 16 vCPUs, summing to 37 min.", "r²SCAN single point, 6 runs (18 atoms, 42 k-points): 15 to 16 s each on 4 vCPUs (AMD EPYC), summing to 94 s.", "phono3py and FourPhonon, phonon Boltzmann transport with three-phonon scattering and randomly sampled four-phonon processes, after a fit of force constants to given forces (6 atoms, 1,995 three-phonon q-points): 4.9 min on 16 vCPUs (AMD EPYC).", "Together these used 11 vCPU-hours."]}}